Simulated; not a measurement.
{"formula": "Cs2YPu3O12", "space_group": "C2/m", "property": "relaxed structure and formation energy", "method": {"name": "r²SCAN", "program": "dft", "known_error": "On compounds of Pa to Cm in our tests, with or without rVV10, it missed over 50 measured formation enthalpies by 0.07 to 0.08 eV per atom and 147 volumes by 2.2% on average."}, "notes": ["A learned potential took the relaxation's first steps, and DFT finished it. No distortion of lower symmetry was looked for, except any that an order of spins or orbitals brings, so the crystal may be unstable against one.", "The values with spin–orbit coupling rest on a further run, with no atom moved and the spins started along c. All the others leave it out. With Pa to Cm we haven't tested the coupling's effect on the formation energy against measurement, and it can differ much between functionals and between programs.", "The hull is built from a list of measured and predicted phases of these elements, in the same method. Most of those were relaxed by a learned potential and then loosely by DFT, which in a few left the potential's cell as it was.", "In our tests the cohesive energies of 22 transition metals missed by 0.4 eV per atom on average, and a compound carries its elements' errors in proportion.", "In our tests the cohesive energies of Th to Cm missed by up to 1 eV per atom.", "The density takes Pu's mass number as 244.", "A label such as Pu1 counts that element's sites, in the structure's order.", "The formation energy is relative to bcc Cs, hcp Y (ferromagnetic in r²SCAN, unlike the real metal; the moments lower that metal by about 40 meV per Y atom), distorted δ-Pu (not its usual form, antiferromagnetic in r²SCAN, unlike the real metal) and O₂ molecules.", "Our list of phases has no other structure of this formula, so none was compared.", "A partly filled 5f shell has several states in r²SCAN, and a calculation can end in one that is up to 0.1 eV per atom above the lowest, with another gap and another ranking of the magnetic orders. An order of the 5f electrons can distort a crystal far more here than it really does: in our tests it strained a cubic one by 3.5%.", "The moments on plutonium are the spins alone, without the orbital moment, which opposes the spin and is usually as large or larger. The real moments on plutonium, and their order, may be quite different, or they may vanish.", "Plutonium has no stable isotope, so this crystal is radioactive.", "With spin–orbit coupling a gap in r²SCAN is usually too narrow, so it needn't be nearer the real one than the gap without.", "r²SCAN can choose the wrong magnetic order, or give one to a crystal that really has none."], "caution": "Some of these results are doubtful; see the notes after them.", "structure": {"cell": {"a": 13.16, "b": 7.91, "c": 7.732, "beta": 122.88}, "sites": [["Cs", "4i", 0.3728, 0, 0.6044], ["Y", "2a", 0, 0, 0], ["Pu", "2c", 0, 0, 0.5], ["Pu", "4e", 0.25, 0.25, 0], ["O", "4i", 0.0693, 0, 0.3334], ["O", "4i", 0.3131, 0, 0.0755], ["O", "8j", 0.1178, 0.1831, 0.6792], ["O", "8j", 0.1373, 0.2044, 0.0739]], "relaxed_in": "r²SCAN", "before_relaxation": {"source": "a calculated one from the Alexandria database", "space_group": "R-3m", "cell": {"a": 7.979, "c": 18.821}, "sites": [["Cs", "6c", 0, 0, 0.3778], ["Y", "3a", 0, 0, 0], ["Pu", "9d", 0.5, 0, 0.5], ["O", "18h", 0.1261, 0.8739, 0.1842], ["O", "18h", 0.1372, 0.8628, 0.934]]}}, "values": {"formation_energy_eV_per_atom": -2.707, "energy_above_hull_meV_per_atom": 78, "cohesive_energy_eV_per_atom": 5.45, "band_gap_eV": 0.75, "gap_is_direct": false, "least_direct_gap_eV": 0.79, "density_g_per_cm3": 6.28, "volume_Å3_per_atom": 18.77, "magnetic_order": "ferromagnetic", "kind_of_order_is_decided_in_this_method": false, "net_moment_μB_per_formula_unit": 5.0, "formation_energy_with_spin_orbit_eV_per_atom": -2.795, "band_gap_with_spin_orbit_eV": 0.58, "dimensions_of_bonding": 3, "is_polar": false, "nearest_neighbours_Å": {"Pu–O": 1.89, "Y–O": 2.22, "Cs–O": 3.36}, "neighbours": {"Cs": "18 O at 3.36 to 4.13 Å", "Y": "6 O (2 at 2.22 and 4 at 2.25 Å) [YO₆ octahedron, angles 86 to 94°]", "Pu1": "6 O (2 at 1.94 and 4 at 2.02 Å) [PuO₆ octahedron]", "Pu2": "6 O (2 at 1.89, 2 at 2.10 and 2 at 2.18 Å) [PuO₆ octahedron, uneven bonds]", "O1": "1 Pu at 1.94 Å, 1 Y at 2.22 Å and 1 Cs at 3.36 Å", "O2": "2 Pu at 2.10 Å (141° apart) and 2 Cs at 3.48 and 3.72 Å", "O3": "2 Pu at 2.02 and 2.18 Å (142° apart) and 3 Cs (1 at 3.38, 1 at 3.87 and 1 at 3.97 Å)", "O4": "1 Pu at 1.89 Å, 1 Y at 2.25 Å and 2 Cs at 3.47 and 3.90 Å"}, "shortest_distances_of_other_pairs_Å": {"Y–Pu": 3.84, "Pu–Pu": 3.95}, "lowest_mixture_of_other_formulas": [{"formula": "CsPuO4", "space_group": "P2_1/c", "share_of_atoms": 0.667, "formation_energy_eV_per_atom": -2.418, "structure_is_by_analogy": true}, {"formula": "YPuO4", "space_group": "R-3m", "share_of_atoms": 0.333, "formation_energy_eV_per_atom": -3.519, "structure_is_from": "OQMD"}], "energy_above_that_mixture_meV_per_atom": 78}, "notes_on_the_results": {"notes": ["The crystal's relaxation began in space group R-3m with 18 atoms in the primitive cell, and didn't keep that symmetry.", "Through its 6 O, Y shares corners with 6 Pu. Through its 6 O, each Pu shares corners with 2 Y and 4 Pu (Pu–O–Pu 141 to 142°). That count leaves out Cs.", "The magnetic order is undecided, since an order that lay near or below parallel spins in rougher runs has no final run on this structure.", "The band gap is indirect, from a point near k = (0, 0.42, 0) to Γ. Both edges of the gap belong to the majority spin. The least direct gap within one spin lies at Γ. r²SCAN puts the filled 5f levels of plutonium too high and the empty ones too low, so the real gap may be much wider than r²SCAN's, as it was by 1.5 to 2 eV in our tests of three dioxides. Here k is in the reciprocal axes of the conventional cell."]}, "run_times": {"relaxation_and_ground_state": ["The learned potential PET-OMat, first guess at the structure, which DFT may not use (18 atoms): 6 s on 4 vCPUs (AMD EPYC).", "r²SCAN single point, 3 runs (18 atoms): from 36 s (4×4×4 k-mesh, light settings) to 60 s (4×4×4 k-mesh, spin-polarised, light settings) on 4 vCPUs (Intel Xeon), summing to 2.4 min.", "r²SCAN single point, 19 runs (spin-polarised): from 22 s (18 atoms, 4×4×4 k-mesh, light settings) to 20 min (36 atoms, 60 k-points) on 16 vCPUs, summing to 68 min.", "r²SCAN relaxation, 5 runs (spin-polarised): from 2.4 min (18 atoms, 5×5×5 k-mesh, 7 steps) to 23 min (36 atoms, 36 k-points, 13 steps) on 16 vCPUs (Intel Xeon), summing to 61 min.", "r²SCAN single point with band energies, 4 runs (18 atoms, spin-polarised): from 39 s (5×5×5 k-mesh, bands at 15 k-points) to 1.7 min (5×5×5 k-mesh, bands at 136 k-points) on 16 vCPUs, summing to 4.3 min.", "r²SCAN+SOC single point with band energies, 2 runs (18 atoms, 48 k-points): 5.4 min (bands at 16 k-points) and 25 min (with a search for the band edges over many further k-points) on 16 vCPUs (Intel Xeon).", "Together these used 44 vCPU-hours."]}}